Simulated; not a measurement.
{"formula": "Ca2CrAsO6", "space_group": "P2_1/m", "property": "refractive index and optical absorption", "method": {"name": "r²SCAN+U by independent particles, moved to HSE06's gap, without excitons, local fields, phonons or spin–orbit coupling", "program": "dft", "known_error": "We have no test on magnets, and in our tests on 54 other crystals with direct gaps over 1.2 eV, it missed the refractive index measured below the gap by 3% on average."}, "notes": ["In a magnet one shift for all transitions is crude, and those within an ion's own shell, which colour many such crystals, are missing.", "The onsets share the error of HSE06's gap. In our tests on 44 magnetic insulators of 3d metals, HSE06 missed the measured gap, mostly an edge of absorption, by 0.7 eV on average, and was usually too wide.", "Coordinates of k are in the reciprocal axes of the conventional cell.", "The remaining notes are on the crystal's structure and ground state.", "In our tests on oxides, the gap in r²SCAN with a U missed measured ones by 0.5 eV on average, and was about as often too wide as too narrow.", "r²SCAN+U can choose the wrong magnetic order, or give one to a crystal that really has none."], "values": {"refractive_index_at_long_wavelengths": 2.03, "electronic_permittivity": 4.12, "refractive_index_at_589_nm": 2.08, "refractive_index_at_589_nm_by_polarisation": {"at 9° from c": 2.07, "nearly perpendicular to the bc plane": 2.07, "along b": 2.1}, "birefringence_at_long_wavelengths": 0.037, "birefringence_at_589_nm": 0.036, "abbe_number": 27, "onset_of_direct_absorption_at_1_per_μm_eV": 3.48, "onset_above_band_gap_eV": 0.46, "onset_of_direct_absorption_at_10_per_μm_eV": 4.84, "direct_absorption_at_589_nm_per_μm": 0, "efficiency_of_an_ideal_solar_cell_0.5_μm_thick_by_direct_absorption_percent": 1.6}, "structure": {"cell": {"a": 5.267, "b": 7.567, "c": 5.312, "beta": 90.02}, "sites": [["Ca", "2e", 0.0127, 0.25, 0.4541], ["Ca", "2e", 0.5003, 0.25, 0.9637], ["Cr", "2a", 0, 0, 0], ["As", "2d", 0.5, 0, 0.5], ["O", "2e", 0.5788, 0.25, 0.5156], ["O", "2e", 0.9373, 0.25, 0.0132], ["O", "4f", 0.2233, 0.0368, 0.6945], ["O", "4f", 0.3082, 0.0366, 0.2222]], "relaxed_in": "r²SCAN+U (U = 1 eV on Cr)", "starting_structure": "a guess, made by putting other elements into a known structure and scaling its cell"}, "ground_state": {"method": "r²SCAN+U", "program": "dft", "energy_above_hull_meV_per_atom": 108, "magnetic_order": "antiferromagnetic"}, "notes_on_the_results": {"notes": ["Every transition is moved up by 1.33 eV, which makes the least direct gap 3.23 eV, as in HSE06. The band gap in HSE06 is 3.02 eV, and without phonons nothing is absorbed between the two.", "The transition across r²SCAN+U's least direct gap, at the zone-boundary point k = (0.5, 0, −0.5), is forbidden or nearly so: its Kane energy 2|p|²/m is under 0.01 eV. No transition at that point up to 3.0 eV higher has a mean Kane energy of 1 eV.", "Some polarisation reaches 1 per μm at 3.31 eV, and at 3.56 eV all of them do, a spread of 0.24 eV. The first polarisation lies at 15° from c and the last along b, 90° apart. In between, the strongest absorption falls back to 1.3 per μm, at 3.43 eV.", "Up to 10 eV, the mean ε₂, smoothed, has peaks of 3.4 at 5.8 eV, 3.4 at 6.7 eV and 3.7 at 7.3 eV.", "Sunlight (AM1.5G) offers 1.7 mA/cm² above the band gap of 3.02 eV, of which a film 500 nm thick on a mirror, with no reflection at its front, absorbs 0.6 by direct transitions. With only the radiative loss of a perfect absorber with that gap, a film's efficiency would be 1.6%."]}, "run_times": {"this_property": ["HSE06 single point (20 atoms, 32 k-points, spin-polarised): 43 s on 16 vCPUs (AMD EPYC).", "r²SCAN+U single point with independent-particle optics, 2 runs (20 atoms, 200 k-points, spin-polarised): 58 s (1 k-point for the optics, 57 empty bands) and 28 min (81 empty bands) on 16 vCPUs (AMD EPYC).", "Together these used 8.0 vCPU-hours."]}}